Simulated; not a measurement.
{"formula": "CdGa2Se4", "space_group": "I-4", "property": "surface energy and band edges", "of": {"face": "(1 0 2)", "terminations": ["CdGa2Se3, with Se at 0.24 Å beneath it as cut", "Se, with CdGa2Se3 at 0.24 Å beneath it as cut"]}, "method": {"name": "r²SCAN+rVV10 on a slab, with HSE06 for the band edges that are marked so", "program": "dft", "known_error": "In our tests on ten faces, ionisation energies were on average 0.4 eV off in HSE06 and 0.8 in r²SCAN, and up to 1.1 and 1.7 too low (MgO), and seven faces' affinities 0.3 and 0.4 eV off on average, and up to 0.9 and 1.2; the surface energy is untested."}, "notes": ["The band edges are the crystal's own, and leave out the face's states in the gap, which either side may hold.", "The cut breaks 4.4 Ga–Se (2.41 to 2.42 Å) and 2.2 Cd–Se (2.64 Å) bonds per nm², for the two new faces together.", "The slab's two sides differ, so its energy and stress are their means, and any pair of numbers is in the order of the terminations.", "The slab is bare and stoichiometric. A learned potential (PET-OMat) chose its cut and starting positions, from which r²SCAN+rVV10 relaxed it, with its middle held. A reconstruction may have been missed.", "The remaining notes are on the crystal's structure and ground state.", "The gap in r²SCAN+rVV10 is typically 20 to 30% too narrow, by our tests."], "caution": "The crystal's structure or ground state is in some doubt; see the notes after the results.", "values": {"mean_surface_energy_J_per_m2": 0.63, "ionisation_energy_eV": [6.39, 6.4], "electron_affinity_eV": [4.43, 4.45], "ionisation_energy_hse06_eV": [6.67, 6.69], "electron_affinity_hse06_eV": [4.23, 4.25], "filled_surface_states_above_valence_top_eV": 0.69, "mean_tensile_surface_stress_averaged_over_directions_N_per_m": 0.2, "outer_atoms_move_out_from_slab_middle_A": [{"Se": {"least": -0.04, "greatest": 0.27}, "Cd": -0.56, "Ga": -0.43}, {"Se": -0.01}]}, "structure": {"cell": {"a": 5.764, "c": 10.745}, "sites": [["Cd", "2a", 0, 0, 0], ["Ga", "2b", 0, 0, 0.5], ["Ga", "2c", 0, 0.5, 0.25], ["Se", "8g", 0.2399, 0.2251, 0.3611]], "relaxed_in": "r²SCAN+rVV10", "starting_structure": "a measured one from the Crystallography Open Database", "slab": {"atoms": 63, "thickness_A": 17.7, "surface_cell": {"a": 5.76, "b": 15.76, "gamma": 90.0}}}, "ground_state": {"method": "r²SCAN+rVV10", "program": "dft", "energy_above_hull_meV_per_atom": 0, "magnetic_order": "none"}, "notes_on_the_results": {"notes": ["The remaining notes are on the crystal's structure and ground state.", "Only estimates put some other structures of this formula higher, so one may still be lower. They rest partly on a stored DFT result in the DFT code's r²SCAN+D4, shifted by a fit to the scale of the DFT code's r²SCAN+rVV10, and partly on a structure that a learned potential relaxed, and DFT didn't."]}, "run_times": {"this_property": ["The learned potential PET-OMat, first guess at the structure, which DFT may not use (7 atoms): 10 s on 4 vCPUs (Intel Xeon).", "The learned potential PET-OMat, screening and relaxations of candidate slabs, 6 runs (at most 128 atoms): from 60 s (1 face) to 3.5 min (13 faces) on 16 vCPUs, summing to 9.6 min.", "r²SCAN+rVV10 single point, 17 runs: from 10 s (7 atoms, 64 k-points) to 15 min (63 atoms, 8 k-points, cell with vacuum) on 4 vCPUs, summing to 35 min.", "r²SCAN+rVV10 single point, 19 runs: from 20 s (7 atoms, 1,296 k-points) to 7.9 min (84 atoms, 35 k-points, cell with vacuum) on 16 vCPUs, summing to 42 min.", "r²SCAN+rVV10 single point, 2 runs: 6 s (14 atoms, 660 k-points) and 18 s (126 atoms, 20 k-points, cell with vacuum) on one H100 GPU.", "r²SCAN+rVV10 relaxation in a fixed cell, 6 runs (cell with vacuum): from 60 s (63 atoms, 6 k-points, 7 steps) to 3.1 min (84 atoms, 4 k-points, 6 steps) on 16 vCPUs, summing to 9.5 min.", "r²SCAN+rVV10 single point with band energies, 3 runs (cell with vacuum): from 1.7 min (42 atoms, 8 k-points, bands at 18 k-points) to 9.5 min (84 atoms, 6 k-points, bands at 17 k-points) on 16 vCPUs, summing to 15 min.", "r²SCAN+rVV10 single point with band energies (7 atoms, 4×4×4 k-mesh, bands at 1 k-point): 5 s on 4 vCPUs (Intel Xeon 6975P-C).", "HSE06 single point (7 atoms, 4×4×4 k-mesh): 20 s on 16 vCPUs (AMD EPYC).", "HSE06 single point, 3 runs (cell with vacuum): from 2.1 min (28 atoms, 6 k-points) to 2.5 min (56 atoms, 2 k-points) on 16 vCPUs (Intel Xeon), summing to 6.9 min.", "Together these used 25 vCPU-hours and 24 s of an H100.", "These runs were for 9 cuts of its faces together."]}}